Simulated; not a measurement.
{"formula": "Mg2IrP", "space_group": "Amm2", "property": "optical response and colour of a metal", "method": {"name": "r²SCAN", "program": "dft", "known_error": "In our tests on 21 metals, its reflectance near 633 nm missed the measured one by 4 percentage points in the median, but by 19 to 28 in copper, TiN and AuAl₂, and in an earlier test by 38 in VN."}, "notes": ["The spectrum is that of independent particles, without local fields or spin–orbit coupling. The free electrons' damping isn't calculated, but taken as 0.1 eV. The transitions between bands are smeared by 0.1 eV, and their lifetimes, which would smooth peaks and dips, are left out.", "A reflectance is a flat surface's at normal incidence, and the colour is that of its mirror reflection in daylight. They and ε are means over polarisations. The film is free-standing and has that mean ε, and the sunlight is AM1.5G. The sphere is far smaller than the wavelength, and a value for a range is a mean over photon energy.", "The lowest plasmon is taken as the first energy at which ε₁ rises through zero with an ε₂ under 2, or under 5 if that zero is sharp. The strongest peak of energy loss can lie far higher. Over 8 eV ε₁ often grazes zero, so the plasmon can be many eV wide, and another zero could have counted. Its energy hasn't been tested against measurement."], "values": {"unscreened_plasma_energy_of_free_electrons_eV": 4.82, "least_unscreened_plasma_energy_over_polarisations_eV": 4.0, "polarisation_of_plasmon_and_onset": "along a", "lowest_plasmon_eV": 18.28, "interband_onset_eV": null, "reflectance_percent": {"450 nm": 50, "550 nm": 48, "633 nm": 54, "650 nm": 56}, "permittivity_at_633_nm": {"ε1": -2.8, "ε2": 16}, "interband_ε2": {"0.5 eV": 9.9, "0.75 eV": 18, "1 eV": 21, "1.25 eV": 20, "1.5 eV": 25, "2 eV": 15, "3 eV": 11, "5 eV": 4.8}, "plasmonic_quality_−ε1/ε2_at_633_nm": 0.18, "colour_CIELAB": {"L*": 76, "a*": 4, "b*": 0, "C*": 4}, "sunlight_absorbed_by_an_opaque_piece_percent": 45, "daylight_through_a_10_nm_film_percent": 30, "width_of_hyperbolic_range_eV": 0.0, "absorption_of_a_small_sphere_in_water_um2_per_um3": {"400 to 700 nm": 20, "700 to 1350 nm": 6.1}, "mean_interband_ε2_from_800_to_2500_nm": 19}, "structure": {"cell": {"a": 3.492, "b": 4.057, "c": 9.791}, "sites": [["Mg", "2a", 0, 0, 0], ["Mg", "2b", 0.5, 0, 0.2992], ["Ir", "2a", 0, 0, 0.717], ["P", "2b", 0.5, 0, 0.5723]], "relaxed_in": "r²SCAN", "starting_structure": "a calculated one from the Alexandria database"}, "ground_state": {"method": "r²SCAN", "program": "dft", "energy_above_hull_meV_per_atom": 104, "magnetic_order": "none"}, "notes_on_the_results": {"notes": ["The free electrons' plasma energy is 4.82 eV (6.0 along a, 4.0 along b and 4.3 along c). The plasmon is given for light polarised along a, where the crystal conducts best. That polarisation's ε₁ first rises through zero at 1.25 eV, but with an ε₂ of 22 that is too damped to count as a plasmon. The lowest zero that is sharp, or has little loss, is the plasmon at 18.28 eV.", "Up to 8 eV, the mean ε₂ of the transitions between bands has local peaks of 25 at 1.5 eV and 6.1 at 7.2 eV. For light polarised along a, the ε₂ of the transitions between bands is already over 1 at 0.3 eV, the lowest energy that is looked at, so no onset is given. A clear window, in which it stays under 1 just above the plasmon, is looked for only where the plasmon lies under 5 eV.", "At 633 nm, by axis, ε is −1.1 + 24i along a, −6.0 + 11i along b and −1.2 + 12i along c. Depending on the polarisation, it reflects 57% along a, 58% along b and 47% along c, a contrast of 11 points.", "Between 0.5 and 5 eV, a small sphere of it in water absorbs with its most prominent peak at 4.98 eV, where its cross-section for each volume is 83 μm² per μm³ and ε is −2.5 + 4.0i for the polarisation that absorbs most. The sphere's plasmon needs ε₁ near −3.5 and a small ε₂.", "From 2.77 eV to 6.74 eV, ε₁ is negative for one polarisation and positive for another, and that is the widest of several such stretches. But to count as hyperbolic it has to be larger in size than ε₂ in both, and no such range is 0.05 eV wide. Within that stretch it comes nearest at 3.84 eV, where ε is −6.2 + 7.2i along a, 0.48 + 6.2i along b and 4.6 + 6.9i along c."]}, "run_times": {"this_property": ["r²SCAN single point with independent-particle optics (4 atoms, 960 k-points, 480-point k-mesh for the optics, 49 bands, k·p interpolation between the k-points): 36 s on 4 vCPUs (AMD EPYC)."]}}